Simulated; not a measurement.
{"title": "On β-ZrF₄(100) with one added ZrF₄ unit, one Zr atom takes 4 CH₃ in exchange for the surface's halide", "sort": "ligand exchange", "process": "A model of a step in thermal atomic layer etching. Materials and reagents are varied systematically, so this pair needn't be a known or workable etch.", "surface": "β-ZrF₄(100) with one added ZrF₄ unit. The reacting atom is the added Zr. As prepared it has 6 F as neighbours, of which 2 F are terminal. But the starting surface here is a rebuilt form that a search found, 0.06 eV below the prepared one in r²SCAN+rVV10, in which the Zr atom has 6 F as neighbours.", "notation": "Each energy is that of its equation's right side less the left, so it's negative where energy is released. What isn't in square brackets is a gas.", "series": [{"series": "On fluorides and fluorinated surfaces, a metal atom takes 4 CH₃ in exchange for the surface's halide", "what_changes": "the surface", "here": "β-ZrF₄(100) with one added ZrF₄ unit"}, {"series": "On surfaces of ZrF₄, a metal atom takes 4 CH₃ in exchange for the surface's halide", "what_changes": "the face or the site", "here": "β-ZrF₄(100) with one added ZrF₄ unit"}, {"series": "On β-ZrF₄(100) with one added ZrF₄ unit, one Zr atom takes 4 of an anionic ligand in exchange for the surface's halide", "what_changes": "the ligand", "here": "CH₃"}, {"series": "On β-ZrF₄(100) with one added ZrF₄ unit, one Zr atom takes one CH₃ after another", "what_changes": "their number", "here": 4}, {"series": "On fluorides and fluorinated surfaces, a metal atom takes as many CH₃ as its valence", "what_changes": "the surface", "here": "β-ZrF₄(100) with one added ZrF₄ unit"}], "method": {"slab": "The slab was cut from the crystal, at r²SCAN+rVV10's lattice, as a stoichiometric and nonpolar one whose ending the learned potential PET-MAD chose. Both its sides were relaxed in r²SCAN+rVV10 before its lowest atoms were held. One formula unit was then put on top, in the lowest place that the potential found, as a model of a rough surface. A search with that potential then led to a lower form of its top, which DFT confirmed and relaxed. For this record DFT relaxed all but the 54 held atoms of the slab's 165 (Zr₃₃F₁₃₂), in a periodic cell of 12.59 by 12.59 Å at 75° (1.54 nm²) that is 35 Å high.", "dft": "Plane-wave PAW DFT in our DFT code, with a cutoff of 570 eV (around which the plane waves fade out), the Γ point alone, Gaussian smearing of 0.02 eV and a dipole correction. Each gas is one molecule in a box, at the same cutoff. Structures were converged on r²SCAN+rVV10's own forces, to 0.03 eV/Å unless a doubt says otherwise, by our optimiser, in which a learned potential only chooses the next point. Each energy is then a single point with a search for lower electronic states, magnetic ones included. The values in HSE06-D3(BJ), rev-vdW-DF2, RPBE and ωB97M-V are such single points on r²SCAN+rVV10's structures, and not those methods' own minima or saddles. RPBE has no dispersion term, so can put a state that dispersion binds, as it does a large adsorbed molecule, far too high.", "search": "Each changed surface was searched with the potential PET-MAD-S 1.6, learned from r²SCAN without spin, with D3(BJ) added, in 432 to 480 relaxations from random starts, short hot dynamics, ligands placed anew and hops of anions. Only forms in which every ligand is whole and bonded to the reacting atom, and no other metal atom has moved by over 1.6 Å, were counted. Those counts include a deeper search, from new starts and with more moves of anions, for the surface with 3 CH₃ on its Zr atom and 3 F fewer, the surface with 4 CH₃ on its Zr atom and 4 F fewer and the surface without its Zr atom and 4 F. The vacancy was also searched without the limit on moves, which gained 0.1 eV at most. More starts were then made from these states' forms and their relatives' (with other ligands, or more or fewer, on this slab or a like one), and most were first relaxed and ranked with a second learned potential. Such a start led DFT to the given form of [the starting surface] and [the surface with 4 CH₃ on its Zr atom and 4 F fewer]. This record's counts and times leave out that ranking, and the starts that weren't kept. Molecules' shapes and spins were searched with the learned potential OrbMol-v2. DFT relaxed the lowest one or few of each, and its own lowest is given. A lower form may exist.", "crystal": "The bulk crystal is ZrF₄ in the space group C2/c, relaxed in r²SCAN+rVV10, with a 3×3×4 mesh of k-points."}, "known_errors": ["This sort missed our check against the temperatures at which chlorosilanes and TiCl₄ begin to etch fluoride powders, which tests only an order. Over 17 cases, the energy of an atom's whole removal from one flat face in r²SCAN+rVV10 put 28 of 38 like pairs (74%) in the measured order, where the mark was 75% and chance gives 50%. Those cases rest on seven slabs, and no other ligand or sort of surface was tested.", "A search with twice the effort and another seed led DFT to a form of one of the changed surfaces over 0.1 eV lower in 11 of 46 repeated cases (by up to 1.33 eV). Those repeats were made without any deeper search. On halides, slabs with 1.5 to 2.1 times the atoms changed 12 cases' energies by 0.076 eV on average (2.1% of their mean size), and by at most 0.22. VASP, on the same structures and where it found the same total moments, changed 26 cases' energies by 0.035 eV on average (1.3% of their mean size), and by at most 0.18. A finer k-mesh changed 24 cases' energies by 0.007 eV on average (0.2% of their mean size), and by at most 0.08.", "With two or more ligands on the atom, one search alone can miss a far lower form. ", "Molecules and crystals passed our check of the changes between like cases, against measured or tabulated enthalpies, which include the vibrations that these energies lack. r²SCAN+rVV10's mean errors, with their shares of the enthalpies' mean size, were 0.17 eV (5%) for 19 sublimations of halides, 0.10 eV (9%) for 13 gaseous dimers and adducts, 0.31 eV (33%) for 9 gas reactions that each exchange two to four F for Cl (half of it from InF₃ alone) and 0.33 eV (35%) for 4 reactions that form gaseous acetylacetonates. In the first two groups its values mostly lie above the enthalpies. On r²SCAN+rVV10's structures the four shares were 4, 8, 50 and 52% in HSE06-D3(BJ); 11, 10, 39 and 46% in rev-vdW-DF2; 43, 42, 41 and 53% in RPBE; 4, 5, 35 and 24% in ωB97M-V.", "Energies are electronic ones, extrapolated to no smearing, with no zero-point, thermal or entropy terms and no spin–orbit coupling. They hold for this slab and coverage, and the slab's size wasn't varied for this case.", "These are differences between minima. No barrier was calculated, nor any decomposition of the ligands, and each gas is the one written molecule, though some would condense or form larger ones."], "values": [{"quantity": "energy to take up the last ligand from its acid", "definition": "[the surface with 3 CH₃ on its Zr atom and 3 F fewer] + CH₄ → [the surface with 4 CH₃ on its Zr atom and 4 F fewer] + HF", "eV": {"r²SCAN+rVV10": 2.78, "HSE06-D3(BJ)": 2.78, "rev-vdW-DF2": 2.84, "RPBE": 3.51, "ωB97M-V": 2.8}, "agreement": "The 4 methods with dispersion agree on the sign, and span 0.06 eV, or 2% of r²SCAN+rVV10's value. RPBE, without dispersion, has the same sign as r²SCAN+rVV10."}, {"quantity": "energy for the atom to leave with its ligands", "definition": "[the surface with 4 CH₃ on its Zr atom and 4 F fewer] → [the surface without its Zr atom and 4 F] + Zr(CH₃)₄", "eV": {"r²SCAN+rVV10": 1.53, "HSE06-D3(BJ)": 1.31, "rev-vdW-DF2": 0.98, "RPBE": -0.82, "ωB97M-V": 1.47}, "agreement": "The 4 methods with dispersion agree on the sign, and span 0.55 eV, or 36% of r²SCAN+rVV10's value. RPBE, without dispersion, has the opposite sign to r²SCAN+rVV10."}, {"quantity": "energy for the atom to leave as its plain halide", "definition": "[the starting surface] → [the surface without its Zr atom and 4 F] + ZrF₄", "eV": {"r²SCAN+rVV10": 2.1, "HSE06-D3(BJ)": 1.54, "rev-vdW-DF2": 1.21, "RPBE": -0.87, "ωB97M-V": 2.12}, "agreement": "The 4 methods with dispersion agree on the sign, and span 0.91 eV, or 43% of r²SCAN+rVV10's value. RPBE, without dispersion, has the opposite sign to r²SCAN+rVV10."}, {"quantity": "energy of the whole removal from this site", "definition": "[the starting surface] + 4 CH₄ → [the surface without its Zr atom and 4 F] + Zr(CH₃)₄ + 4 HF", "eV": {"r²SCAN+rVV10": 12.11, "HSE06-D3(BJ)": 11.06, "rev-vdW-DF2": 11.03, "RPBE": 8.9, "ωB97M-V": 11.95}, "agreement": "The 4 methods with dispersion agree on the sign, and span 1.08 eV, or 9% of r²SCAN+rVV10's value. RPBE, without dispersion, has the same sign as r²SCAN+rVV10."}, {"quantity": "energy of the whole removal from the bulk crystal", "definition": "[one Zr atom's share of the bulk crystal] + 4 CH₄ → Zr(CH₃)₄ + 4 HF", "eV": {"r²SCAN+rVV10": 12.6, "HSE06-D3(BJ)": 11.81, "rev-vdW-DF2": 11.71, "RPBE": 10.15, "ωB97M-V": 12.45}, "agreement": "The 4 methods with dispersion agree on the sign, and span 0.89 eV, or 7% of r²SCAN+rVV10's value. RPBE, without dispersion, has the same sign as r²SCAN+rVV10."}, {"quantity": "energy to take up the last ligand from another reagent", "definition": "[the surface with 3 CH₃ on its Zr atom and 3 F fewer] + Al(CH₃)₃ → [the surface with 4 CH₃ on its Zr atom and 4 F fewer] + AlF(CH₃)₂", "eV": {"r²SCAN+rVV10": 0.61, "HSE06-D3(BJ)": 0.74, "rev-vdW-DF2": 0.74, "RPBE": 1.45, "ωB97M-V": 0.69}, "agreement": "The 4 methods with dispersion agree on the sign, and span 0.13 eV, or 21% of r²SCAN+rVV10's value. RPBE, without dispersion, has the same sign as r²SCAN+rVV10."}, {"quantity": "energy of the whole removal from this site by that reagent", "definition": "[the starting surface] + 4 Al(CH₃)₃ → [the surface without its Zr atom and 4 F] + Zr(CH₃)₄ + 4 AlF(CH₃)₂", "eV": {"r²SCAN+rVV10": 3.43, "HSE06-D3(BJ)": 2.9, "rev-vdW-DF2": 2.62, "RPBE": 0.66, "ωB97M-V": 3.49}, "agreement": "The 4 methods with dispersion agree on the sign, and span 0.87 eV, or 25% of r²SCAN+rVV10's value. RPBE, without dispersion, has the same sign as r²SCAN+rVV10."}], "notes": ["HSE06-D3(BJ), rev-vdW-DF2 and above all RPBE put the prepared surface below the rebuilt one, which shifts their values wherever only one side is rebuilt.", "In the search for the surface with 3 CH₃ on its Zr atom and 3 F fewer, the learned potential met a form 3.33 eV below its own lowest, in which a ligand broke up or bonded to another atom than a metal's, and which DFT didn't calculate. That potential is unreliable where electrons pass to such a metal: it put a hydride on ZrF₄ 2.2 eV lower with its H moved to an F, which in r²SCAN+rVV10 is 2.7 eV higher.", "With 3 CH₃, a form with a ligand on a neighbouring atom may lie lower.", "In the search for the surface with 4 CH₃ on its Zr atom and 4 F fewer, the learned potential met a form 3.36 eV below the given one, in which a ligand broke up or bonded to another atom than a metal's, and which DFT didn't calculate. That potential is unreliable where electrons pass to such a metal: it put a hydride on ZrF₄ 2.2 eV lower with its H moved to an F, which in r²SCAN+rVV10 is 2.7 eV higher.", "With 4 CH₃, a form with a ligand on a neighbouring atom may lie lower.", "With 4 CH₃, the Zr atom has moved 2.1 Å from its place in the rebuilt surface."], "states": {"about": "All of these are r²SCAN+rVV10's, unless a key names another method. An atom's number is its place in the cell, and a bonded neighbour is any atom within about 1.3 times the sum of the covalent radii. A slab's gap and edges are those of the whole thin slab at its k-points, surface states and underside included, so they aren't the material's own. Where a molecule has no bound empty level, its LUMO is a state of its box. The dipole is the whole cell's, and is positive where its positive end is on top. Numbers differ from state to state. Positions are those of the reacting atom, its ligands and their bonded neighbours, or of the atoms around a vacancy, with the vacuum along +z.", "each": [{"state": "the starting surface", "formula": "Zr₃₃F₁₃₂", "other_starts_relaxed_by_dft_lie_higher_by_eV": [0.06], "bonded_neighbours_Å": {"Zr161": "F164 1.88, F146 2.00, F165 2.04, F162 2.07, F141 2.07, F163 2.08"}, "bonds_that_tie_it_to_the_surface_Å": {"Zr161": [2.0, 2.04, 2.07, 2.07, 2.08]}, "bader_charges_e": {"Zr161": 2.88}, "gap_eV": {"r²SCAN+rVV10": 5.35, "HSE06-D3(BJ)": 6.89}, "band_edges_from_the_vacuum_eV": {"r²SCAN+rVV10": {"highest_filled": -10.2, "lowest_empty": -4.84}, "HSE06-D3(BJ)": {"highest_filled": -11.37, "lowest_empty": -4.48}}, "dipole_e_Å": 0.36, "positions_Å": "F141 9.02 8.54 17.37; F146 10.94 7.50 18.76; Zr161 9.47 8.69 19.39; F162 7.69 9.72 19.18; F163 10.50 10.39 18.79; F164 9.75 8.88 21.24; F165 8.31 7.00 19.41"}, {"state": "the surface with 3 CH₃ on its Zr atom and 3 F fewer", "formula": "Zr₃₃C₃H₉F₁₂₉", "other_starts_relaxed_by_dft_lie_higher_by_eV": [0.08, 0.17, 0.29], "bonded_neighbours_Å": {"Zr160": "C171 2.19, C163 2.19, C167 2.21, F141 2.20, F162 2.23"}, "bonds_that_tie_it_to_the_surface_Å": {"Zr160": [2.2, 2.23]}, "ligands'_bonds_to_metal_atoms_Å": ["CH₃: C163–Zr160 2.19", "CH₃: C167–Zr160 2.21", "CH₃: C171–Zr160 2.19"], "rise_from_its_starting_place_Å": 1.3, "bader_charges_e": {"Zr160": 2.36, "C163": -0.52, "C167": -0.52, "C171": -0.53, "sum over the ligands": -1.49}, "gap_eV": {"r²SCAN+rVV10": 1.65, "HSE06-D3(BJ)": 2.63}, "dipole_e_Å": 0.26}, {"state": "the surface with 4 CH₃ on its Zr atom and 4 F fewer", "formula": "Zr₃₃C₄H₁₂F₁₂₈", "other_starts_relaxed_by_dft_lie_higher_by_eV": [0.16, 0.44], "bonded_neighbours_Å": {"Zr159": "F161 2.12, F141 2.16, F128 2.41, C170 2.20, C174 2.26, C162 2.42, C166 2.63, H164 2.25, H168 2.33"}, "bonds_that_tie_it_to_the_surface_Å": {"Zr159": [2.12, 2.16, 2.41]}, "ligands'_bonds_to_metal_atoms_Å": ["CH₃: C162–Zr30 2.43, C162–Zr159 2.42", "CH₃: C166–Zr21 2.30, C166–Zr159 2.63", "CH₃: C170–Zr159 2.20", "CH₃: C174–Zr159 2.26"], "rise_from_its_starting_place_Å": 0.85, "bader_charges_e": {"Zr159": 2.4, "C162": -0.64, "C166": -0.58, "C170": -0.45, "C174": -0.49, "sum over the ligands": -2.01}, "gap_eV": {"r²SCAN+rVV10": 2.04, "HSE06-D3(BJ)": 3.03}, "band_edges_from_the_vacuum_eV": {"r²SCAN+rVV10": {"highest_filled": -6.57, "lowest_empty": -4.53}, "HSE06-D3(BJ)": {"highest_filled": -7.19, "lowest_empty": -4.16}}, "dipole_e_Å": 0.62, "positions_Å": "Zr21 6.04 9.80 17.85; Zr30 7.32 5.66 18.04; F128 6.37 7.76 18.19; F141 7.83 9.81 18.84; Zr159 7.57 8.17 20.23; F161 8.71 7.04 18.85; C162 6.62 5.95 20.35; H163 5.61 5.60 20.10; H164 6.45 6.53 21.28; H165 7.18 5.07 20.71; C166 5.31 9.49 20.02; H167 5.22 10.50 20.43; H168 5.44 8.85 20.90; H169 4.30 9.20 19.67; C170 9.62 8.72 20.84; H171 9.66 9.58 21.51; H172 10.04 7.85 21.36; H173 10.25 8.92 19.97; C174 7.16 8.40 22.45; H175 7.32 9.47 22.63; H176 7.92 7.87 23.03; H177 6.19 8.13 22.86"}, {"state": "CH₄", "formula": "CH₄", "bonded_neighbours_Å": {"H1": "C2 1.09"}, "bader_charges_e": {"H1": -0.01, "C2": 0.02}}, {"state": "HF", "formula": "HF", "bonded_neighbours_Å": {"H1": "F2 0.92"}, "bader_charges_e": {"H1": 0.72, "F2": -0.72}}, {"state": "the surface without its Zr atom and 4 F", "formula": "Zr₃₂F₁₂₈", "other_starts_relaxed_by_dft_lie_higher_by_eV": [0.28], "bonded_neighbours_Å": {"F141": "Zr21 1.88", "F160": "Zr23 1.87", "Zr21": "F141 1.88, F142 1.91, F114 2.12, F111 2.14, F127 2.17, F110 2.21, F128 2.25", "Zr30": "F147 1.87, F128 2.02, F117 2.04, F134 2.04, F139 2.05, F109 2.12", "Zr26": "F148 1.87, F118 2.07, F122 2.08, F120 2.08, F125 2.10, F126 2.15, F121 2.20", "Zr22": "8 F at 2.07 to 2.14"}, "gap_eV": {"r²SCAN+rVV10": 5.56, "HSE06-D3(BJ)": 7.06}, "dipole_e_Å": 0.02, "positions_Å": "Zr21 5.99 9.62 17.95; Zr22 8.85 8.41 15.14; Zr26 12.36 7.21 17.04; Zr30 7.30 5.73 17.91; F141 6.92 10.15 19.50; F160 11.33 11.30 18.92"}, {"state": "Zr(CH₃)₄", "formula": "ZrC₄H₁₂", "bonded_neighbours_Å": {"Zr1": "C2 2.22, C14 2.22, C6 2.22, C10 2.22"}, "bader_charges_e": {"Zr1": 2.2, "C2": -0.52, "C6": -0.52, "C10": -0.52, "C14": -0.52}, "homo_lumo_gap_eV": {"r²SCAN+rVV10": 4.87, "HSE06-D3(BJ)": 5.87}, "positions_Å": "Zr1 8.89 8.48 8.86; C2 8.37 10.13 7.47; H3 7.46 9.90 6.90; H4 8.20 11.07 8.02; H5 9.17 10.31 6.75; C6 10.84 7.61 8.26; H7 10.77 6.52 8.14; H8 11.19 8.03 7.32; H9 11.61 7.80 9.02; C10 7.32 6.92 8.77; H11 7.73 5.96 8.41; H12 6.87 6.74 9.75; H13 6.51 7.20 8.08; C14 9.03 9.27 10.92; H15 8.90 10.36 10.95; H16 8.26 8.83 11.57; H17 10.00 9.04 11.37"}, {"state": "ZrF₄", "formula": "ZrF₄", "bonded_neighbours_Å": {"Zr1": "F5 1.90, F3 1.90, F2 1.90, F4 1.90"}, "bader_charges_e": {"Zr1": 2.75, "F5": -0.69}}, {"state": "Al(CH₃)₃", "formula": "AlC₃H₉", "bonded_neighbours_Å": {"Al1": "C2 1.95, C10 1.95, C6 1.95"}, "bader_charges_e": {"Al1": 2.35, "C10": -0.75}}, {"state": "AlF(CH₃)₂", "formula": "AlC₂H₆F", "bonded_neighbours_Å": {"Al1": "F2 1.66, C3 1.94, C7 1.94"}, "bader_charges_e": {"Al1": 2.41, "F2": -0.89, "C7": -0.77}}]}, "run_times": ["r²SCAN+rVV10 relaxation in our DFT code, with the learned potential PET-MAD choosing the steps, 15 runs (160 to 177 atoms): 61 to 1,027 s each on 16 vCPUs (AMD EPYC, AMD EPYC 9755, Intel Xeon).", "r²SCAN+rVV10 single point in our DFT code, with a search for lower electronic states, 15 runs (160 to 177 atoms): 142 to 647 s each on 16 vCPUs (AMD EPYC, AMD EPYC 9755, Intel Xeon).", "search for low forms with the learned potential PET-MAD and D3(BJ), 11 runs (160 to 177 atoms): 2,609 to 7,468 s each on 16 vCPUs (AMD EPYC, Intel Xeon).", "search for low forms with the learned potential PET-MAD and D3(BJ) (165 atoms): 3,458 s on 32 vCPUs (AMD EPYC).", "rev-vdW-DF2 single point in our DFT code, with a search for lower electronic states, 5 runs (160 to 177 atoms): 96 to 309 s each on 16 vCPUs (AMD EPYC, AMD EPYC 9755, Intel Xeon).", "RPBE single point in our DFT code, with a search for lower electronic states, 5 runs (160 to 177 atoms): 77 to 146 s each on 16 vCPUs (AMD EPYC, AMD EPYC 9755).", "HSE06-D3(BJ) single point in our DFT code, with a search for lower electronic states, 2 runs (165 to 177 atoms): 23 to 26 s each on one H100.", "ωB97M-V single point in our DFT code, with a search for lower electronic states, 2 runs (165 to 177 atoms): 79 s each on one H100.", "HSE06-D3(BJ) single point in our DFT code, with a search for lower electronic states, 3 runs (160 to 174 atoms): 21 to 26 s each on one H200.", "ωB97M-V single point in our DFT code, with a search for lower electronic states, 3 runs (160 to 174 atoms): 59 to 68 s each on one H200.", "search for a molecule's low forms with the learned potential OrbMol-v2, 6 runs (2 to 17 atoms): 12 to 33 s each on 8 vCPUs (AMD EPYC, Intel Xeon).", "r²SCAN+rVV10 relaxation of a molecule in our DFT code, with the learned potential OrbMol-v2 choosing the steps, 6 runs (2 to 17 atoms): 12 to 104 s each on 16 vCPUs (AMD EPYC).", "r²SCAN+rVV10 single point of a molecule in our DFT code, with a search for lower electronic states, 6 runs (2 to 17 atoms): 32 to 111 s each on 8 vCPUs (AMD EPYC).", "rev-vdW-DF2 single point of a molecule in our DFT code, with a search for lower electronic states, 6 runs (2 to 17 atoms): 18 to 59 s each on 8 vCPUs (AMD EPYC).", "RPBE single point of a molecule in our DFT code, with a search for lower electronic states, 6 runs (2 to 17 atoms): 9 to 34 s each on 8 vCPUs (AMD EPYC).", "HSE06-D3(BJ) single point of a molecule in our DFT code, with a search for lower electronic states, 4 runs (2 to 13 atoms): 19 to 41 s each on 8 vCPUs (AMD EPYC).", "ωB97M-V single point of a molecule in our DFT code, with a search for lower electronic states, 2 runs (2 to 5 atoms): 66 to 72 s each on 8 vCPUs (AMD EPYC).", "HSE06-D3(BJ) single point of a molecule in our DFT code, with a search for lower electronic states, 2 runs (5 to 17 atoms): 12 to 13 s each on one H200.", "ωB97M-V single point of a molecule in our DFT code, with a search for lower electronic states, 4 runs (5 to 17 atoms): 14 to 19 s each on one H200.", "a run of our DFT code that needed more memory, 2 runs (10 to 13 atoms): 31 to 49 s each on 8 vCPUs (AMD EPYC).", "r²SCAN+rVV10 single point of the bulk crystal in our DFT code, with a search for lower electronic states (30 atoms): 18 s on 16 vCPUs (AMD EPYC).", "rev-vdW-DF2 single point of the bulk crystal in our DFT code, with a search for lower electronic states (30 atoms): 11 s on 16 vCPUs (AMD EPYC).", "RPBE single point of the bulk crystal in our DFT code, with a search for lower electronic states (30 atoms): 10 s on 16 vCPUs (AMD EPYC).", "HSE06-D3(BJ) single point of the bulk crystal in our DFT code, with a search for lower electronic states (30 atoms): 23 s on one H200.", "ωB97M-V single point of the bulk crystal in our DFT code, with a search for lower electronic states (30 atoms): 36 s on one H200."]}